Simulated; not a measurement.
{"formula": "MgRu2Sn", "space_group": "Fm-3m", "property": "magnetocrystalline anisotropy and orbital moments", "method": {"name": "r²SCAN with spin–orbit coupling, by second variation with a local stand-in for r²SCAN's exchange–correlation kernel in the spins' response", "program": "dft", "known_error": "We haven't tested its orbital moments against measurements."}, "notes": ["Orbital moments are means over a site's atoms, within atomic spheres, in second variation, and positive where parallel to the atom's spin.", "The finest k-mesh has 729 points, with 47 empty bands and a smearing of 0.1 eV."], "caution": "The crystal's structure or ground state is in some doubt; see the notes after the results.", "values": {"anisotropy_constant_MJ_per_m3": null, "spin_magnetisation_T": 0.12, "orbital_moments_μB": {"spins along a": {"Ru": 0.035}}}, "structure": {"cell": {"a": 6.289}, "sites": [["Mg", "4a", 0, 0, 0], ["Ru", "8c", 0.25, 0.25, 0.25], ["Sn", "4b", 0.5, 0.5, 0.5]], "relaxed_in": "r²SCAN", "starting_structure": "a calculated one from the Open Quantum Materials Database"}, "ground_state": {"method": "r²SCAN", "program": "dft", "energy_above_hull_meV_per_atom": 41, "magnetic_order": "ferromagnetic", "kind_of_order_is_decided_in_this_method": false}, "notes_on_the_results": {"notes": ["Spin–orbit coupling is added to the collinear state by second variation. In r²SCAN the spin moments within atomic spheres are Ru 0.31 μB.", "The crystal and its order are cubic, so to second order in the coupling no direction is favoured. The fourth-order constant that is left isn't calculated. In a metal it is usually some hundredths of a MJ/m³, but can be much more where an atom has a large orbital moment.", "The remaining notes are on the crystal's structure and ground state.", "The magnetic order is undecided, since the lowest states are too close to rank with confidence. DFT often gives a metal weak moments that the real one lacks, so this one's may not be real."]}, "run_times": {"this_property": ["r²SCAN single point with force-theorem magnetic anisotropy (4 atoms, 9×9×9 k-mesh, spin-polarised): 22 s on 4 vCPUs (AMD EPYC)."]}}